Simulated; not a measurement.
{"material": "amorphous Ta₃₁Hf₂₈Ti₂₁Ge₂₀ oxide", "nominal_atomic_percent": {"Ge": 6.34, "Hf": 8.87, "O": 68.3, "Ta": 9.83, "Ti": 6.66}, "how_its_cells_were_made": "The learned potential PET-MAD-S 1.6 cooled 6 melts of about 102 atoms (starting temperature 3900 to 4400 K) at 86 to 97 K/ps, with its pressure corrected to DFT's, to 45% of their starting temperature, and then to 300 K in a few ps. VASP, in r²SCAN+rVV10 without spin, then relaxed each glass's atoms and volume at 0 K. Springs kept the hot anions from pairing. So fast a quench leaves more disorder than a real glass has, and the composition may really crystallise or unmix.", "cells": 6, "density": {"method": "The volume that VASP's r²SCAN+rVV10 gave after the learned potential's quench.", "known_error": "It was 4% from the measured density (root mean square) in 45 oxide glasses and dense films.", "g_per_cm3": 6.6}, "thermal_conductivity": {"method": "Calculated by the harmonic theory of Allen and Feldman, in r²SCAN+rVV10 without spin, by our plane-wave PAW DFT code. That relaxed each cell's atoms again at its volume, to 0.003 eV/Å, and found its force constants by perturbation theory, at 500 eV and Γ. They were interpolated to 4×4×4 wavevectors, with the long-ranged forces of the Born charges. A mode's diffusivity sums its couplings to the others by the heat flux, and we gave that sum's delta function a Gaussian's standard deviation of 1.1 to 1.2 meV, which is four spacings of the lower half of the modes. The modes have Bose–Einstein statistics, and the structure is frozen at every temperature. Anharmonicity, the long free paths of sound waves, any electrons' heat and a film's interfaces are left out.", "known_error": "It usually reads low, and it failed its check on films. For about 55 bulk oxide glasses at room temperature, it gave a median 0.8 of the measured value, and 0.65 to 1.1 for eight in ten. About a quarter of those were measured as diffusivities, which we multiplied by our own heat capacities. For 19 oxide and nitride films the median was 0.8 too, but that range was 0.5 to 1.6, and it predicted the changes between one laboratory's films no better than assuming none. In–Zn and In–Ga–Zn oxides read 0.45 to 0.75, and no oxide of Hf or Zr could be checked. Other temperatures are nearly unchecked, and the cold values can be much lower still, as Si₃N₄'s was at 100 K.", "numerical_tests": "In tests on three to fourteen oxide cells each, other k-points, a higher cutoff or HSE06 moved the value at 300 K by under 2%. Twice the atoms moved Al₂O₃'s by 2%, and SiO₂'s by −1 ± 8%. VASP's force constants, with our own sum, agreed within 3% in two cells.", "cautions": ["Some of these results are doubtful; see the notes after them."], "at_300_k_w_per_m_k": 0.7, "its_standard_error_over_the_cells": 0.02, "by_cell_at_300_k_w_per_m_k": {"1": 0.717, "2": 0.655, "3": 0.692, "4": 0.765, "5": 0.685, "6": 0.687}, "thermal_diffusivity_at_300_k_mm2_per_s": 0.305, "by_temperature_w_per_m_k": {"100 K": 0.352, "150 K": 0.479, "200 K": 0.574, "250 K": 0.646, "300 K": 0.7, "400 K": 0.771, "500 K": 0.813, "600 K": 0.839}, "notes_on_the_results": {"cautions": ["In cells 3, 4 and 6, some interpolated modes away from Γ are imaginary, and are left out."]}}, "minimum_thermal_conductivity": {"method": "Cahill and Pohl's formula, for comparison, with the speeds of sound from Voigt's averages of VASP's r²SCAN+rVV10 elastic constants. For those a learned potential proposed how the ions follow a strain.", "known_error": "For about 75 oxides and nitrides, the value at 300 K was a median 1.0 times the measured one, and 0.7 to 1.6 for eight in ten. Such cells' Young's moduli average about a fifth under the measured ones, so the speeds are probably a tenth low.", "longitudinal_and_transverse_speeds_km_per_s": [4.25, 2.36], "at_300_k_w_per_m_k": 0.82, "at_high_temperature_w_per_m_k": 0.89}, "thermodynamics": {"method": "Our harmonic sums over the same r²SCAN+rVV10 modes of our DFT code, at constant volume.", "known_error": "They weren't checked against measurements. They leave out anharmonicity, expansion, the glass transition and the configurational entropy.", "heat_capacity_j_per_g_k": {"100 K": 0.145, "150 K": 0.216, "200 K": 0.272, "250 K": 0.315, "300 K": 0.348, "400 K": 0.391, "500 K": 0.417, "600 K": 0.433}, "vibrational_entropy_at_300_k_j_per_k_and_mole_of_atoms": 19.4, "zero_point_energy_mev_per_atom": 73.1}, "vibrations": {"method": "Our sums over the same harmonic r²SCAN+rVV10 modes and Allen–Feldman diffusivities of our DFT code, with the cells pooled. A participation ratio is 1 where all atoms share a mode's energy equally.", "known_error": "They weren't checked against measurements. In four cells of various glasses, VASP's wavenumbers agreed within about 5 cm⁻¹ (root mean square). So small a cell describes the lowest band poorly, and overstates a localised mode's participation ratio.", "columns": ["per cent of the modes", "their mean diffusivity in mm²/s", "per cent of the conductivity at 300 K", "their mean participation ratio at Γ", "per cent of the infrared intensity at Γ, by the Born charges of every cell"], "by_wavenumber_per_cm": {"0 to 100": [9.6, 0.527, 22.6, 0.23, 0.5], "100 to 200": [17.2, 0.326, 24.1, 0.34, 3.6], "200 to 300": [16.2, 0.277, 17.9, 0.39, 11.4], "300 to 400": [13.6, 0.257, 12.6, 0.35, 15.4], "400 to 500": [12.1, 0.217, 8.1, 0.28, 16.8], "500 to 600": [9.8, 0.215, 5.5, 0.23, 15.4], "600 to 700": [6.8, 0.256, 3.7, 0.21, 16.1], "700 to 800": [6.3, 0.294, 3.1, 0.21, 11.9], "800 to 900": [5.1, 0.287, 1.9, 0.18, 5.6], "900 to 1000": [3.0, 0.139, 0.4, 0.1, 2.7], "1000 to 1100": [0.3, 0.062, 0.0, 0.02, 0.6]}}, "dielectric_response": {"method": "Perturbation theory in r²SCAN+rVV10 by our DFT code, on a shifted 2×2×2 mesh, with the ions' part from the harmonic modes at Γ. One soft mode can dominate that part in a cell, so these are medians over every cell.", "known_error": "These weren't themselves checked against measurements. In 356 oxide cells both constants were a median 2% above those of a method in VASP, whose static constant erred by about 25% against measured oxides. That one was 1.6 to 1.8 times too high for five of nine films with much La or Zr, and only 0.4 to 0.6 of the four highest measured constants, those of Nb₂O₅, SrTa₂O₆, LaLuO₃ and a bismuth borate.", "electronic_dielectric_constant": 4.09, "static_dielectric_constant": 15.6, "mean_born_charges_e": {"Ge": 3.91, "Hf": 5.07, "O": -2.33, "Ta": 5.82, "Ti": 4.85}}, "run_times": ["r²SCAN+rVV10 relaxation, perturbation theory with a field and Allen–Feldman sums in our DFT code, 6 runs (101 to 104 atoms): 646 to 763 s each on 16 vCPUs (AMD EPYC)."]}